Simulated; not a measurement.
{"series": "Ions by the loss of F from SeOFₙ, in the gas", "what_changes": "the number of F ligands, n", "about": "These values are gathered from the members' own records, and the series may have further members that aren't given here. A pair of members is compared in the methods that have both. The methods disagree on it if two put it in opposite orders, each by more than any stated margin, and it's otherwise too close to tell if one is within that margin. Signs are counted likewise. A percentage is null where the mean size is within the margin. Agreement between methods doesn't show that they're right.", "quantities": [{"quantity": "the threshold at 0 K of dissociative attachment, with the electron on what is lost, in eV", "methods_and_checks": ["A threshold is the least energy that an electron has to bring for the parts at rest, with no barrier or resonance calculated, and a negative one means that the step gives out energy. Single points in PySCF, in a triple-zeta basis with diffuse functions (quadruple zeta for CCSD(T)), on ωB97X-D3(BJ) structures, with a shared spin–orbit shift and, unless the value is vertical, zero-point energy. A member may never have been made. Each ion has the lowest form that any start reached. Other isomers weren't searched for, and may lie lower. Thresholds of attachment aren't checked against measurements."], "members": [{"member": "e⁻ + SeOF → SeO + F⁻", "ωB97M-V": 0.08, "PBE0-D3(BJ)": 0.14, "r²SCAN-D4": 0.16, "B2GP-PLYP-D3(BJ)": -0.06, "CCSD(T)": 0.07}, {"member": "e⁻ + SeOF2 → SeOF + F⁻", "ωB97M-V": 0.35, "PBE0-D3(BJ)": 0.37, "r²SCAN-D4": 0.43, "B2GP-PLYP-D3(BJ)": 0.31, "CCSD(T)": 0.43}, {"member": "e⁻ + SeOF3 → SeOF2 + F⁻", "ωB97M-V": -2.5, "PBE0-D3(BJ)": -2.28, "r²SCAN-D4": -2.13, "B2GP-PLYP-D3(BJ)": -2.62, "CCSD(T)": -2.59}, {"member": "e⁻ + SeOF4 → SeOF3 + F⁻", "ωB97M-V": -0.32, "PBE0-D3(BJ)": -0.34, "r²SCAN-D4": -0.35, "B2GP-PLYP-D3(BJ)": -0.36, "CCSD(T)": -0.07}], "agreement": {"margin": 0.05, "all methods": {"on_each_member's_sign": {"agree": 3, "disagree": 1}, "on_each_pair's_order": {"agree": 6, "disagree": 0}}, "PBE0-D3(BJ) against ωB97M-V": {"on_each_member's_sign": {"agree": 4, "disagree": 0}, "on_each_pair's_order": {"agree": 6, "disagree": 0}, "mean_difference": 0.07, "mean_absolute_difference_as_percent_of_the_mean_size": 9.8, "mean_absolute_difference_in_changes_between_members_as_percent_of_their_mean_size": 8.5}, "r²SCAN-D4 against ωB97M-V": {"on_each_member's_sign": {"agree": 4, "disagree": 0}, "on_each_pair's_order": {"agree": 6, "disagree": 0}, "mean_difference": 0.125, "mean_absolute_difference_as_percent_of_the_mean_size": 17.2, "mean_absolute_difference_in_changes_between_members_as_percent_of_their_mean_size": 13.4}, "B2GP-PLYP-D3(BJ) against ωB97M-V": {"on_each_member's_sign": {"agree": 3, "disagree": 1}, "on_each_pair's_order": {"agree": 6, "disagree": 0}, "mean_difference": -0.085, "mean_absolute_difference_as_percent_of_the_mean_size": 10.5, "mean_absolute_difference_in_changes_between_members_as_percent_of_their_mean_size": 4.2}, "CCSD(T) against ωB97M-V": {"on_each_member's_sign": {"agree": 4, "disagree": 0}, "on_each_pair's_order": {"agree": 6, "disagree": 0}, "mean_difference": 0.0575, "mean_absolute_difference_as_percent_of_the_mean_size": 13.2, "mean_absolute_difference_in_changes_between_members_as_percent_of_their_mean_size": 12.4}}}, {"quantity": "the threshold at 0 K of dissociative ionisation, in eV", "methods_and_checks": ["A threshold is the least energy that an electron has to bring for the parts at rest, with no barrier or resonance calculated, and a negative one means that the step gives out energy. Single points in PySCF, in a triple-zeta basis with diffuse functions (quadruple zeta for CCSD(T)), on ωB97X-D3(BJ) structures, with a shared spin–orbit shift and, unless the value is vertical, zero-point energy. A member may never have been made. Each ion has the lowest form that any start reached. Other isomers weren't searched for, and may lie lower. The check that follows covers only the members that are marked as within it. On 16 measured thresholds of dissociative ionisation (of halomethanes, three hydrides and three carbonyls), ωB97M-V is off by a mean of 0.25 eV (2.1%), which passes the limit of 3% that was set beforehand, as do its trends."], "members": [{"member": "e⁻ + SeOF → SeO⁺ + F + 2 e⁻", "ωB97M-V": 13.41, "PBE0-D3(BJ)": 13.5, "r²SCAN-D4": 13.62, "B2GP-PLYP-D3(BJ)": 13.17, "CCSD(T)": 13.27}, {"member": "e⁻ + SeOF2 → SeOF⁺ + F + 2 e⁻", "ωB97M-V": 13.57, "PBE0-D3(BJ)": 13.59, "r²SCAN-D4": 13.66, "B2GP-PLYP-D3(BJ)": 13.44, "CCSD(T)": 13.51}, {"member": "e⁻ + SeOF3 → SeOF2⁺ + F + 2 e⁻", "ωB97M-V": 12.63, "PBE0-D3(BJ)": 12.68, "r²SCAN-D4": 12.92, "B2GP-PLYP-D3(BJ)": 12.71, "CCSD(T)": 12.71}, {"member": "e⁻ + SeOF4 → SeOF3⁺ + F + 2 e⁻", "ωB97M-V": 13.32, "PBE0-D3(BJ)": 13.24, "r²SCAN-D4": 13.36, "B2GP-PLYP-D3(BJ)": 13.22, "CCSD(T)": 13.3}], "agreement": {"margin": 0.05, "all methods": {"on_each_member's_sign": {"agree": 4, "disagree": 0}, "on_each_pair's_order": {"agree": 4, "disagree": 0, "too_close_to_tell": 2}}, "PBE0-D3(BJ) against ωB97M-V": {"on_each_member's_sign": {"agree": 4, "disagree": 0}, "on_each_pair's_order": {"agree": 6, "disagree": 0}, "mean_difference": 0.02, "mean_absolute_difference_as_percent_of_the_mean_size": 0.5, "mean_absolute_difference_in_changes_between_members_as_percent_of_their_mean_size": 18.6}, "r²SCAN-D4 against ωB97M-V": {"on_each_member's_sign": {"agree": 4, "disagree": 0}, "on_each_pair's_order": {"agree": 5, "disagree": 0, "too_close_to_tell": 1}, "mean_difference": 0.157, "mean_absolute_difference_as_percent_of_the_mean_size": 1.2, "mean_absolute_difference_in_changes_between_members_as_percent_of_their_mean_size": 29.9}, "B2GP-PLYP-D3(BJ) against ωB97M-V": {"on_each_member's_sign": {"agree": 4, "disagree": 0}, "on_each_pair's_order": {"agree": 5, "disagree": 0, "too_close_to_tell": 1}, "mean_difference": -0.0975, "mean_absolute_difference_as_percent_of_the_mean_size": 1.0, "mean_absolute_difference_in_changes_between_members_as_percent_of_their_mean_size": 34.0}, "CCSD(T) against ωB97M-V": {"on_each_member's_sign": {"agree": 4, "disagree": 0}, "on_each_pair's_order": {"agree": 5, "disagree": 0, "too_close_to_tell": 1}, "mean_difference": -0.035, "mean_absolute_difference_as_percent_of_the_mean_size": 0.6, "mean_absolute_difference_in_changes_between_members_as_percent_of_their_mean_size": 24.1}}}, {"quantity": "the threshold at 0 K of dissociative attachment, with the electron on what remains, in eV", "methods_and_checks": ["A threshold is the least energy that an electron has to bring for the parts at rest, with no barrier or resonance calculated, and a negative one means that the step gives out energy. Single points in PySCF, in a triple-zeta basis with diffuse functions (quadruple zeta for CCSD(T)), on ωB97X-D3(BJ) structures, with a shared spin–orbit shift and, unless the value is vertical, zero-point energy. A member may never have been made. Each ion has the lowest form that any start reached. Other isomers weren't searched for, and may lie lower. Thresholds of attachment aren't checked against measurements."], "members": [{"member": "e⁻ + SeOF → SeO⁻ + F", "ωB97M-V": 1.98, "PBE0-D3(BJ)": 1.96, "r²SCAN-D4": 2.11, "B2GP-PLYP-D3(BJ)": 1.98, "CCSD(T)": 1.99}, {"member": "e⁻ + SeOF2 → SeOF⁻ + F", "ωB97M-V": 1.93, "PBE0-D3(BJ)": 1.94, "r²SCAN-D4": 2.12, "B2GP-PLYP-D3(BJ)": 1.92, "CCSD(T)": 1.99}, {"member": "e⁻ + SeOF3 → SeOF2⁻ + F", "ωB97M-V": -1.16, "PBE0-D3(BJ)": -1.09, "r²SCAN-D4": -0.88, "B2GP-PLYP-D3(BJ)": -1.25, "CCSD(T)": -1.09}, {"member": "e⁻ + SeOF4 → SeOF3⁻ + F", "ωB97M-V": -2.12, "PBE0-D3(BJ)": -2.07, "r²SCAN-D4": -1.93, "B2GP-PLYP-D3(BJ)": -2.18, "CCSD(T)": -1.88}], "agreement": {"margin": 0.05, "all methods": {"on_each_member's_sign": {"agree": 4, "disagree": 0}, "on_each_pair's_order": {"agree": 5, "disagree": 0, "too_close_to_tell": 1}}, "PBE0-D3(BJ) against ωB97M-V": {"on_each_member's_sign": {"agree": 4, "disagree": 0}, "on_each_pair's_order": {"agree": 5, "disagree": 0, "too_close_to_tell": 1}, "mean_difference": 0.0275, "mean_absolute_difference_as_percent_of_the_mean_size": 2.1, "mean_absolute_difference_in_changes_between_members_as_percent_of_their_mean_size": 2.0}, "r²SCAN-D4 against ωB97M-V": {"on_each_member's_sign": {"agree": 4, "disagree": 0}, "on_each_pair's_order": {"agree": 5, "disagree": 0, "too_close_to_tell": 1}, "mean_difference": 0.198, "mean_absolute_difference_as_percent_of_the_mean_size": 11.0, "mean_absolute_difference_in_changes_between_members_as_percent_of_their_mean_size": 2.9}, "B2GP-PLYP-D3(BJ) against ωB97M-V": {"on_each_member's_sign": {"agree": 4, "disagree": 0}, "on_each_pair's_order": {"agree": 5, "disagree": 0, "too_close_to_tell": 1}, "mean_difference": -0.04, "mean_absolute_difference_as_percent_of_the_mean_size": 2.2, "mean_absolute_difference_in_changes_between_members_as_percent_of_their_mean_size": 2.1}, "CCSD(T) against ωB97M-V": {"on_each_member's_sign": {"agree": 4, "disagree": 0}, "on_each_pair's_order": {"agree": 5, "disagree": 0, "too_close_to_tell": 1}, "mean_difference": 0.095, "mean_absolute_difference_as_percent_of_the_mean_size": 5.3, "mean_absolute_difference_in_changes_between_members_as_percent_of_their_mean_size": 4.5}}}]}